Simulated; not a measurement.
{"formula": "Cu2O(SeO4)", "space_group": "C2/m", "property": "band gap", "method": {"name": "HSE06, without phonons or spin–orbit coupling", "program": "dft", "known_error": "In our tests on nine magnetic oxides of copper, HSE06's gap was always wider than the measured one, by 1.4 eV on average."}, "notes": ["Whether the gap is direct is judged in the zone of the magnetic cell, which is twice as large as the crystal's primitive cell and folds its bands.", "Excitations within a partly filled d shell can absorb light far below this gap.", "The remaining notes are on the crystal's structure and ground state.", "r²SCAN can choose the wrong magnetic order, or give one to a crystal that really has none."], "caution": "The crystal's structure or ground state is in some doubt; see the notes after the results.", "values": {"band_gap_eV": 3.32, "gap_type": "direct", "least_direct_gap_eV": 3.32, "sizes_of_the_largest_moments_within_atomic_spheres_μB": {"Cu": 0.75, "O": 0.15}}, "structure": {"cell": {"a": 9.449, "b": 6.396, "c": 7.875, "beta": 121.89}, "sites": [["Cu", "4e", 0.25, 0.25, 0], ["Cu", "4i", 0.0653, 0, 0.2088], ["Se", "4i", 0.4008, 0, 0.6836], ["O", "4i", 0.1528, 0, 0.0258], ["O", "4i", 0.2878, 0, 0.4387], ["O", "4i", 0.2982, 0, 0.7972], ["O", "8j", 0.0232, 0.2886, 0.749]], "relaxed_in": "r²SCAN", "starting_structure": "a calculated one from the Open Quantum Materials Database"}, "ground_state": {"method": "r²SCAN", "program": "dft", "energy_above_hull_meV_per_atom": 18, "band_gap_eV": 1.07, "magnetic_order": "antiferromagnetic"}, "notes_on_the_results": {"notes": ["The remaining notes are on the crystal's structure and ground state.", "In rougher runs, whose k-points may differ, another magnetic order has nearly the lowest one's energy, and a gap in r²SCAN that is about 0.3 eV narrower.", "In its magnetic order, a distortion shifts atoms by up to 0.02 Å, which is averaged out in the structure that is given."]}, "run_times": {"this_property": ["HSE06 single point with band energies (32 atoms, 24 k-points, bands at 8 k-points, spin-polarised): 2.5 min on 32 vCPUs (AMD EPYC)."]}}